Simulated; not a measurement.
{"formula": "InAlN2", "space_group": "Pna2_1", "property": "vacancy", "of": {"defect": "N vacancy", "site": ["N", "4a", 0.0596, 0.6032, 0.3545], "charge": 0}, "method": {"name": "r²SCAN supercell, relaxed in a fixed cell", "program": "dft", "known_error": "In 25 pure metals the vacancy's energy was 0.3 eV from the measured one on average and up to 1.1 eV off, and five vacancies other than O's in compounds with a gap were 0.2 to 1.1 eV too low; no alloy or metallic compound was checked, and of magnetic compounds only two oxides, whose O vacancies were 0.3 and 0.9 eV too high."}, "notes": ["It is in a supercell of 64 atoms that repeats every 10.3 Å.", "In the compound the chemical potential of N is at most its element's, and wherever it is lower, the vacancy costs less by as much.", "This functional tends to spread electrons that may really be localised, with a distortion and a deep level, and no starting structure was made to localise one.", "Only the neutral defect was calculated, though in a crystal with a gap a charged one may cost less.", "An element's sites are numbered in the order in which the structure lists them.", "The remaining notes are on the crystal's structure and ground state.", "The gap in r²SCAN is typically 20 to 30% too narrow, by our tests."], "values": {"formation_energy_with_its_atom_put_in_its_element_eV": 3.05, "the_same_with_no_atom_moved_eV": 3.44, "element_as": "N₂ molecules", "change_of_net_moment_muB": null}, "structure": {"cell": {"a": 5.714, "b": 6.646, "c": 5.359}, "sites": [["In", "4a", 0.0908, 0.1235, 0], ["Al", "4a", 0.0761, 0.6256, 0.0028], ["N", "4a", 0.0596, 0.6032, 0.3545], ["N", "4a", 0.1042, 0.147, 0.4061]], "relaxed_in": "r²SCAN", "starting_structure": "a calculated one from the Materials Project"}, "ground_state": {"method": "r²SCAN", "program": "dft", "energy_above_hull_meV_per_atom": 14, "magnetic_order": "none"}, "notes_on_the_results": {"notes": ["Of the sites that DFT relaxed, the cheapest is N1.", "Relaxing moves the nearest atoms: 2 Al by 0.19 Å outwards on average; 2 In by 0.16 Å inwards on average.", "It has no moment in this cell, where both spins share an odd number of electrons equally, though a lone vacancy would have at least one unpaired. The crystal's gap in r²SCAN is 2.04 eV, and the vacancy leaves 1.0 electrons in the conduction band or near it. Further filled levels lie up to about 0.1 eV above the valence band. Electrons or holes crowd the band of so small a cell, and an estimate of that, 0.73 eV, has been taken off the energy. Even so, the vacancy's energy can lie 0.5 eV from a lone one's.", "A learned potential (PET-OMat) gave DFT its first guesses, and found no other low minimum by pushing the atoms around this vacancy. Also relaxed: N2, 0.15 eV higher (its largest move is Al's 0.20 Å and its highest filled level lies about 2.7 eV above the valence band)."]}, "run_times": {"this_property": ["The learned potential PET-OMat, relaxations of a supercell with a vacancy (63 atoms, 2 defect positions): 38 s on 16 vCPUs (Intel Xeon).", "r²SCAN relaxation in a fixed cell, 4 runs (2×2×2 k-mesh): from 20 s (63 atoms, 5 steps) to 50 s (63 atoms, spin-polarised, 5 steps) on 16 vCPUs, summing to 2.0 min.", "r²SCAN single point, 6 runs (63 atoms): from 28 s (3×3×3 k-mesh) to 83 s (2×2×2 k-mesh, spin-polarised) on 16 vCPUs, summing to 4.2 min.", "r²SCAN single point, 4 runs: from 6 s (16 atoms, 32 k-points) to 52 s (63 atoms, 2×2×2 k-mesh) on 4 vCPUs (Intel Xeon), summing to 97 s.", "Together these used 1.9 vCPU-hours.", "Its runs, timed or not, include those on the perfect crystal, but not any shared ones behind its element's energy."]}}